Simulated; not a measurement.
{"formula": "Zn2GeAs3", "space_group": "Cc", "property": "plasma frequency and Fermi velocity", "method": {"name": "r²SCAN", "program": "The DFT code and BoltzTraP2 26.3.1", "known_error": "In our tests on 28 metals, its plasma frequencies missed the measured ones by 13% in the median and were mostly too high, most of all in the magnets Fe and FeSn, at 1.7 and 2.6 times the measured."}, "notes": ["BoltzTraP2 interpolated the bands from 644 irreducible k-points. The sums over the Fermi surface are at 300 K, without spin–orbit coupling. The plasma frequency is Drude's, unscreened. All electrons are taken to have one mean free path λ, which isn't calculated. Correlations that make electrons heavier are left out."], "values": {"plasma_frequency_eV": 3.19, "rms_fermi_velocity_1e5_m_per_s": 4.96, "resistivity_times_mean_free_path_1e-16_ohm_m2": 26.2, "lowest_plasma_frequency_eV": 2.76, "highest_plasma_frequency_eV": 3.62, "resistivity_times_mean_free_path_along_best_axis_1e-16_ohm_m2": 20.0, "resistivity_times_mean_free_path_along_worst_axis_1e-16_ohm_m2": 35.1}, "structure": {"cell": {"a": 6.929, "b": 12.002, "c": 6.826, "beta": 109.23}, "sites": [["Zn", "4a", 0, 0.0828, 0], ["Zn", "4a", 0.0071, 0.2507, 0.5], ["Ge", "4a", 0.0109, 0.4163, 0.0059], ["As", "4a", 0.3761, 0.083, 0.125], ["As", "4a", 0.3795, 0.2491, 0.6216], ["As", "4a", 0.3806, 0.4151, 0.1223]], "relaxed_in": "r²SCAN", "starting_structure": "a calculated one from the Alexandria database"}, "ground_state": {"method": "r²SCAN", "program": "dft", "energy_above_hull_meV_per_atom": 60, "magnetic_order": "none"}, "notes_on_the_results": {"notes": ["The plasma frequency is 3.62 eV at 6° from c, 3.12 at 6° from the normal to the bc plane and 2.76 along b, with a root mean square of 3.19. On their own k-mesh, these sums have 0.35 states per eV and atom at the Fermi level.", "The resistivity times λ is 20.0 × 10⁻¹⁶ Ω m² at 10° from c, 27.6 at 10° from the normal to the bc plane and 35.1 along b, with a harmonic mean of 26.2."]}, "run_times": {"this_property": ["r²SCAN single point with band energies, 5 runs (12 atoms, 192 k-points): from 23 s (bands at 94 k-points) to 72 s (bands at 644 k-points) on 16 vCPUs (AMD EPYC), summing to 3.6 min.", "BoltzTraP2, band interpolation and Boltzmann transport, 3 runs (12 atoms, 5 bands): from 4 s (94 irreducible k-points) to 5 s (644 irreducible k-points) on 4 vCPUs, summing to 14 s.", "Together these used 59 vCPU-minutes."]}}